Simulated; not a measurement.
{"formula": "LiGeTe2", "space_group": "P-1", "property": "spin–orbit splittings at the band edges", "method": {"name": "r²SCAN with spin–orbit coupling", "program": "dft", "known_error": "In our tests on 11 semiconductors with no atom heavier than tellurium, r²SCAN's split-off energies were typically 5% under the measured ones (in Carrier and Wei, arXiv:cond-mat/0403409), while its gaps are usually too narrow, and its spin splittings have had only one test against measurement (Sakano et al., arXiv:1205.3005)."}, "notes": ["The bands, and so the gap, were made self-consistent with spin–orbit coupling, with no atom moved.", "The crystal has an inversion, which with time reversal keeps every level twofold, so no band's spins are split.", "Coordinates of k are in the reciprocal axes of the conventional cell.", "The remaining notes are on the crystal's structure and ground state.", "Without spin–orbit coupling, a narrow gap in r²SCAN+rVV10 of a compound of Sb, Te, Hg or Tl can be too wide as well as too narrow."], "structure": {"cell": {"a": 7.262, "b": 9.113, "c": 11.342, "alpha": 75.89, "beta": 77.15, "gamma": 70.77}, "sites": [["Li", "1a", 0, 0, 0], ["Li", "1f", 0.5, 0, 0.5], ["Li", "2i", 0.0149, 0.3498, 0.6889], ["Li", "2i", 0.4704, 0.321, 0.1785], ["Ge", "2i", 0.039, 0.0398, 0.2928], ["Ge", "2i", 0.0487, 0.742, 0.5975], ["Ge", "2i", 0.066, 0.6105, 0.95], ["Te", "2i", 0.2435, 0.3332, 0.4273], ["Te", "2i", 0.2499, 0.1501, 0.092], ["Te", "2i", 0.2556, 0.0126, 0.7531], ["Te", "2i", 0.2656, 0.6668, 0.0811], ["Te", "2i", 0.2742, 0.5199, 0.7431], ["Te", "2i", 0.3003, 0.8018, 0.4005]], "relaxed_in": "r²SCAN+rVV10", "starting_structure": "a calculated one from the Materials Project"}, "values": {"r²SCAN_gap_without_the_coupling_eV": 0.61, "r²SCAN_gap_with_the_coupling_eV": 0.57, "valence_top_at": "near k = (0.03, 0.08, 0.07)", "conduction_bottom_at": "zone-boundary point k = (0.5, 0.5, 0)", "valence_spin_splitting_meV": 0, "valence_spin_splitting_coefficient_α_eV_Å": 0, "conduction_spin_splitting_meV": 0, "conduction_spin_splitting_coefficient_α_eV_Å": 0}, "ground_state": {"method": "r²SCAN+rVV10", "program": "dft", "energy_above_hull_meV_per_atom": 0, "magnetic_order": "none"}, "notes_on_the_results": {"notes": ["Without the coupling, neither edge is a threefold level that lies clear of the other bands, so no split-off energy is given."]}, "run_times": {"this_property": ["r²SCAN single point (24 atoms, 18 k-points): 19 s on 4 vCPUs (Intel Xeon 6975P-C).", "r²SCAN single point (24 atoms, 60 k-points): 59 s on 4 vCPUs (AMD EPYC).", "r²SCAN single point with band energies, 2 runs (24 atoms, 48 k-points): 27 s (bands at 30 k-points) and 51 s (bands at 129 k-points) on 16 vCPUs (AMD EPYC).", "r²SCAN single point with band energies (24 atoms, 48 k-points, bands at 51 k-points): 97 s on 4 vCPUs (Intel Xeon 6975P-C).", "r²SCAN+SOC single point with band energies (24 atoms, 24 k-points, with a search for the band edges over many further k-points): 64 s on 16 vCPUs (AMD EPYC).", "Together these used 50 vCPU-minutes."]}}